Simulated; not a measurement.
{"formula": "YPd4Al8", "space_group": "I4/mmm", "property": "plasma frequency and Fermi velocity", "method": {"name": "r²SCAN", "program": "The DFT code and BoltzTraP2 26.3.1", "known_error": "In our tests on 28 metals, its plasma frequencies missed the measured ones by 13% in the median and were mostly too high, most of all in the magnets Fe and FeSn, at 1.7 and 2.6 times the measured."}, "notes": ["BoltzTraP2 interpolated the bands from 265 irreducible k-points. The sums over the Fermi surface are at 300 K, without spin–orbit coupling. The plasma frequency is Drude's, unscreened. All electrons are taken to have one mean free path λ, which isn't calculated. Correlations that make electrons heavier are left out."], "structure": {"cell": {"a": 8.79, "c": 5.393}, "sites": [["Y", "2a", 0, 0, 0], ["Pd", "8f", 0.25, 0.25, 0.25], ["Al", "8i", 0.3484, 0, 0], ["Al", "8j", 0.2789, 0.5, 0]], "relaxed_in": "r²SCAN", "starting_structure": "a calculated one from the Alexandria database"}, "values": {"plasma_frequency_eV": 4.65, "rms_fermi_velocity_1e5_m_per_s": 7.3, "resistivity_times_mean_free_path_1e-16_ohm_m2": 17.8, "lowest_plasma_frequency_eV": 4.36, "highest_plasma_frequency_eV": 4.79, "resistivity_times_mean_free_path_along_best_axis_1e-16_ohm_m2": 17.5, "resistivity_times_mean_free_path_along_worst_axis_1e-16_ohm_m2": 18.6}, "ground_state": {"method": "r²SCAN", "program": "dft", "energy_above_hull_meV_per_atom": 38, "magnetic_order": "none"}, "notes_on_the_results": {"notes": ["The plasma frequency is 4.79 eV in the ab plane and 4.36 along c, with a root mean square of 4.65.", "The resistivity times λ is 17.5 × 10⁻¹⁶ Ω m² in the ab plane and 18.6 along c, with a harmonic mean of 17.8."]}, "run_times": {"this_property": ["r²SCAN single point with band energies (13 atoms, 256 k-points, bands at 46 k-points): 22 s on 4 vCPUs (AMD EPYC).", "r²SCAN single point with band energies, 4 runs (13 atoms, 256 k-points): from 11 s (bands at 120 k-points) to 22 s (bands at 320 k-points) on 16 vCPUs (AMD EPYC), summing to 70 s.", "BoltzTraP2, band interpolation and Boltzmann transport, 3 runs (13 atoms, 6 bands): from 6 s (120 irreducible k-points) to 8 s (46 irreducible k-points) on 4 vCPUs (AMD EPYC), summing to 21 s.", "Together these used 22 vCPU-minutes."]}}